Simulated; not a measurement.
{"formula": "Sc2O2S", "space_group": "P6_3/mmc", "property": "band gap", "method": {"name": "HSE06, without phonons or spin–orbit coupling, but for the values that name the coupling", "program": "dft", "known_error": "In our tests on 150 semiconductors to which it gave 1 to 4 eV, HSE06 missed the measured gap by 0.3 eV on average, and was up to about 1 eV too narrow in ionic ones."}, "values": {"band_gap_eV": 3.19, "gap_type": "indirect", "valence_top_at": "Γ", "conduction_bottom_at": "K", "least_direct_gap_eV": 3.78, "least_direct_gap_at": "Γ", "band_gap_with_spin_orbit_eV": 3.16}, "structure": {"cell": {"a": 3.528, "c": 12.544}, "sites": [["Sc", "4f", "1/3", "2/3", 0.1066], ["O", "4f", "1/3", "2/3", 0.5652], ["S", "2b", 0, 0, 0.25]], "relaxed_in": "r²SCAN", "starting_structure": "a measured one from the Crystallography Open Database"}, "ground_state": {"method": "r²SCAN", "program": "dft", "energy_above_hull_meV_per_atom": 0, "band_gap_eV": 2.36, "magnetic_order": "none"}, "notes_on_the_results": {"notes": ["The gap with spin–orbit coupling is HSE06's, less the 0.03 eV that the coupling takes from the gap in r²SCAN on this structure."]}, "run_times": {"this_property": ["HSE06 single point with band energies (10 atoms, 98 k-points, bands at 1 k-point): 14 s on 16 vCPUs (AMD EPYC).", "r²SCAN+SOC single point with band energies (10 atoms, 98 k-points, with a search for the band edges): 15 s on 16 vCPUs (AMD EPYC).", "Together these used 7.7 vCPU-minutes.", "Of these, the runs added for a study of the band edges with spin–orbit coupling used 4.0 vCPU-minutes."]}}